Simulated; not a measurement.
{"material": "amorphous Nb₀.₇Ta₀.₃O₂.₅ on monolayer WS₂", "family": "amorphous insulators on monolayer channels", "design": {"channel": "WS2", "host": "Nb", "guest": "Ta", "share": 0.3, "nitrogen": 0}, "what": "one cell of amorphous Nb₀.₇Ta₀.₃O₂.₅", "formula": "Nb21Ta9O75", "method": "Quenched from the melt with the learned potential PET-MAD, which also gave the vibrations, and relaxed with its cell in r²SCAN (our DFT code). The gap with vibrations is from one snapshot, so its difference from the gap at rest is noisy. A gap is at Γ. It passes over one filled level for every 20 anions, and up to as many empty ones that are spread over fewer than ten atoms. Our DFT code is version 0.2.0, and VASP is version 6.6.1, in our patched build r10. PET-MAD gives forces in two ways, as the gradient of its energy and by a quicker direct prediction, which needn't agree with it. This cell was quenched with the gradient, and the glasses in the method's own check against measurements with the direct forces. The optical permittivity is from r²SCAN in VASP.", "check_against_measurements": {"summary": "This method failed its check, against 20 barriers for holes by photoemission on MoS₂ and WS₂ of one or more layers. A change of insulator was 1.31 eV off (root mean square), where 0.5 was allowed and predicting no change gives 1.28. The values were 1.0 eV off, and the worst, one each of TiO₂ and ZnO, 2.5 eV. Three changes of channel on silica were 0.95 eV off, against 0.57. Six conduction edges by internal photoemission were from 0.4 eV too low to 1.4 eV too high. These figures are from before hydrogen was tethered to the anions in the melt. The channel's gap, which the barrier for electrons subtracts, is unchecked, as are the density, the permittivity and the bonds.", "properties": {}}, "caveats": ["By our own rule, a cell is partly crystallised if its cations' strongest Bragg peak is over half a perfect crystal's. Glassy ones have 0.15 to 0.4 of it, and some lie between.", "The hybrid's gaps of these glasses can miss those of real films by about 2 eV either way. Silica's is 9.9 eV against a measured 8.9 (Afanas'ev and Stesmans, 2000)."], "quench_ps": 13.8, "partly_crystallised": false, "density_g_cm3": 4.734, "optical_permittivity_zz": 4.175, "gap_ev": {"r2scan": 3.596, "hse06": 4.617, "dielectric_dependent_pbe0": 5.284, "dielectric_dependent_pbe0_with_vibrations": 4.69}, "cations": {"Nb": {"anions_around": 5.381, "median_bond_angstrom": 1.947}, "Ta": {"anions_around": 5.667, "median_bond_angstrom": 1.965}}, "largest_force_left_ev_angstrom": 0.043, "structure_from_learned_potential": {"lattice_angstrom": [[12.031, 0.0, 0.0], [0.0, 12.031, 0.0], [0.0, 0.0, 12.031]], "sites_fractional": [["O", 0.4954, 0.9031, 0.5162], ["Nb", 0.1482, 0.4231, 0.8198], ["Ta", 0.8939, 0.7024, 0.6478], ["O", 0.6599, 0.2988, 0.8636], ["Nb", 0.9255, 0.3668, 0.5996], ["Nb", 0.5558, 0.0187, 0.5891], ["O", 0.2733, 0.8136, 0.7295], ["O", 0.4631, 0.1326, 0.6548], ["O", 0.4802, 0.2692, 0.2749], ["O", 0.3782, 0.5712, 0.5727], ["O", 0.4325, 0.9505, 0.3183], ["O", 0.523, 0.5452, 0.9682], ["O", 0.3135, 0.1204, 0.3084], ["Ta", 0.6363, 0.6438, 0.0178], ["O", 0.9431, 0.7156, 0.271], ["O", 0.9054, 0.9734, 0.6169], ["Nb", 0.6337, 0.9992, 0.0631], ["Ta", 0.2884, 0.2187, 0.9432], ["Nb", 0.8629, 0.8031, 0.1672], ["Nb", 0.167, 0.3223, 0.4163], ["O", 0.7479, 0.6296, 0.3987], ["O", 0.7941, 0.3783, 0.5177], ["O", 0.3342, 0.2116, 0.0933], ["O", 0.1613, 0.6321, 0.6073], ["O", 0.6983, 0.0899, 0.5374], ["Nb", 0.1783, 0.6976, 0.746], ["Ta", 0.3482, 0.8644, 0.0769], ["O", 0.3552, 0.0974, 0.8692], ["O", 0.2624, 0.0486, 0.678], ["O", 0.5829, 0.0666, 0.2031], ["O", 0.2449, 0.4496, 0.4368], ["O", 0.0255, 0.7701, 0.7189], ["O", 0.3052, 0.8964, 0.9289], ["O", 0.4049, 0.3313, 0.5927], ["O", 0.6913, 0.3424, 0.3027], ["Ta", 0.3398, 0.9572, 0.7855], ["O", 0.171, 0.2757, 0.271], ["Nb", 0.6572, 0.6923, 0.2809], ["Ta", 0.3177, 0.1958, 0.6456], ["O", 0.8655, 0.3418, 0.9521], ["O", 0.6364, 0.7474, 0.9038], ["O", 0.846, 0.872, 0.8497], ["O", 0.5961, 0.4693, 0.4992], ["Ta", 0.7015, 0.8623, 0.8077], ["Nb", 0.9845, 0.7863, 0.898], ["O", 0.7359, 0.531, 0.9486], ["O", 0.5498, 0.6875, 0.1454], ["O", 0.4922, 0.9149, 0.0706], ["O", 0.1617, 0.1275, 0.0037], ["Nb", 0.3408, 0.6159, 0.1784], ["O", 0.9255, 0.7371, 0.0286], ["O", 0.8868, 0.4918, 0.3535], ["O", 0.259, 0.982, 0.1405], ["O", 0.7528, 0.6698, 0.1317], ["O", 0.5968, 0.3625, 0.066], ["Nb", 0.8679, 0.4884, 0.8707], ["O", 0.7478, 0.8199, 0.2804], ["Nb", 0.0248, 0.0417, 0.052], ["Ta", 0.2237, 0.1349, 0.1832], ["O", 0.4201, 0.3199, 0.9152], ["O", 0.2868, 0.7769, 0.4774], ["O", 0.8431, 0.421, 0.7381], ["Nb", 0.5549, 0.3883, 0.2094], ["O", 0.028, 0.4844, 0.8944], ["O", 0.0479, 0.9215, 0.9439], ["O", 0.2087, 0.5652, 0.1698], ["O", 0.1898, 0.344, 0.9489], ["O", 0.3372, 0.7877, 0.2302], ["O", 0.9543, 0.926, 0.1463], ["O", 0.9136, 0.1235, 0.9998], ["Nb", 0.4748, 0.1106, 0.3086], ["O", 0.7514, 0.7516, 0.6859], ["Nb", 0.9465, 0.6303, 0.403], ["O", 0.352, 0.627, 0.3479], ["O", 0.6963, 0.144, 0.0331], ["O", 0.2286, 0.2161, 0.5167], ["O", 0.342, 0.7091, 0.0442], ["O", 0.6353, 0.9696, 0.905], ["O", 0.5331, 0.4613, 0.7518], ["O", 0.5164, 0.1117, 0.4506], ["O", 0.7441, 0.904, 0.089], ["O", 0.2353, 0.549, 0.7942], ["O", 0.6247, 0.5265, 0.2734], ["Nb", 0.5474, 0.4, 0.9055], ["Nb", 0.2515, 0.617, 0.4705], ["Nb", 0.4825, 0.4615, 0.6031], ["O", 0.2559, 0.2727, 0.7664], ["O", 0.5409, 0.7384, 0.3735], ["O", 0.1196, 0.7086, 0.8955], ["O", 0.0696, 0.0994, 0.1939], ["O", 0.9091, 0.2168, 0.6191], ["O", 0.4787, 0.9311, 0.7358], ["O", 0.8069, 0.129, 0.7987], ["Nb", 0.8156, 0.0816, 0.6413], ["Nb", 0.4046, 0.8136, 0.3779], ["O", 0.0255, 0.3531, 0.4708], ["O", 0.0658, 0.3862, 0.6934], ["Nb", 0.7827, 0.2137, 0.9245], ["O", 0.6823, 0.9668, 0.6893], ["Ta", 0.7316, 0.4594, 0.3946], ["O", 0.9166, 0.5618, 0.5792], ["O", 0.8955, 0.6389, 0.8145], ["O", 0.1009, 0.6159, 0.4039], ["O", 0.9192, 0.7557, 0.5023], ["O", 0.4307, 0.48, 0.1805]]}, "structure_after_r2scan": {"lattice_angstrom": [[11.842, 0.04, 0.15], [0.04, 11.649, -0.322], [0.15, -0.322, 12.166]], "sites_fractional": [["O", 0.499, 0.9077, 0.5244], ["Nb", 0.1422, 0.4142, 0.8138], ["Ta", 0.8839, 0.7383, 0.6289], ["O", 0.649, 0.2807, 0.8677], ["Nb", 0.9343, 0.3395, 0.5859], ["Nb", 0.5734, 0.0369, 0.5641], ["O", 0.2771, 0.8068, 0.7496], ["O", 0.4769, 0.1255, 0.6575], ["O", 0.4869, 0.2556, 0.2575], ["O", 0.3894, 0.5679, 0.5711], ["O", 0.3707, 0.9778, 0.3752], ["O", 0.5074, 0.5565, 0.9721], ["O", 0.2949, 0.1787, 0.3258], ["Ta", 0.6307, 0.6466, 0.017], ["O", 0.9504, 0.6995, 0.2577], ["O", 0.8938, 0.9258, 0.6305], ["Nb", 0.6422, 0.0028, 0.0666], ["Ta", 0.2902, 0.2336, 0.9464], ["Nb", 0.8697, 0.7889, 0.1633], ["Nb", 0.1908, 0.3033, 0.4062], ["O", 0.7533, 0.6263, 0.3913], ["O", 0.8094, 0.3613, 0.5014], ["O", 0.3245, 0.2535, 0.0943], ["O", 0.1648, 0.6164, 0.6084], ["O", 0.7294, 0.0862, 0.5273], ["Nb", 0.1736, 0.6917, 0.75], ["Ta", 0.3599, 0.8761, 0.086], ["O", 0.3679, 0.101, 0.8828], ["O", 0.2818, 0.0321, 0.6959], ["O", 0.5613, 0.0323, 0.2123], ["O", 0.2657, 0.4369, 0.4304], ["O", 0.0232, 0.7692, 0.7135], ["O", 0.2872, 0.9112, 0.9526], ["O", 0.4104, 0.3223, 0.6024], ["O", 0.6998, 0.342, 0.2844], ["Ta", 0.3505, 0.9477, 0.8114], ["O", 0.1457, 0.2956, 0.2587], ["Nb", 0.656, 0.6917, 0.2801], ["Ta", 0.3201, 0.183, 0.6495], ["O", 0.8528, 0.3412, 0.94], ["O", 0.6351, 0.7539, 0.9103], ["O", 0.8271, 0.8664, 0.8359], ["O", 0.6081, 0.4533, 0.505], ["Ta", 0.6667, 0.8665, 0.7992], ["Nb", 0.9589, 0.7893, 0.8833], ["O", 0.7144, 0.5228, 0.9274], ["O", 0.5456, 0.6888, 0.1521], ["O", 0.5039, 0.9056, 0.0434], ["O", 0.1684, 0.1258, 0.0146], ["Nb", 0.3441, 0.627, 0.1821], ["O", 0.9053, 0.7275, 0.0101], ["O", 0.8964, 0.4804, 0.3508], ["O", 0.3278, 0.0302, 0.1667], ["O", 0.7488, 0.6533, 0.1324], ["O", 0.5994, 0.3812, 0.0624], ["Nb", 0.8578, 0.4932, 0.8471], ["O", 0.7561, 0.8185, 0.2786], ["Nb", 0.0268, 0.0375, 0.051], ["Ta", 0.2199, 0.1621, 0.1815], ["O", 0.4147, 0.3369, 0.9114], ["O", 0.2879, 0.7761, 0.5016], ["O", 0.8432, 0.4087, 0.7191], ["Nb", 0.5527, 0.3891, 0.2057], ["O", 0.0135, 0.4863, 0.8809], ["O", 0.0351, 0.9268, 0.9289], ["O", 0.2074, 0.5841, 0.1775], ["O", 0.1668, 0.3398, 0.9463], ["O", 0.3464, 0.8095, 0.2366], ["O", 0.9642, 0.9121, 0.1393], ["O", 0.9132, 0.1269, 0.0139], ["Nb", 0.4534, 0.1041, 0.3057], ["O", 0.7281, 0.7627, 0.6737], ["Nb", 0.9499, 0.6261, 0.3989], ["O", 0.3537, 0.6432, 0.3506], ["O", 0.6958, 0.156, 0.0594], ["O", 0.2304, 0.2017, 0.5303], ["O", 0.3431, 0.7176, 0.0494], ["O", 0.657, 0.994, 0.9083], ["O", 0.5427, 0.4667, 0.7535], ["O", 0.5284, 0.1215, 0.4369], ["O", 0.749, 0.9005, 0.0906], ["O", 0.2338, 0.5403, 0.7927], ["O", 0.6076, 0.5259, 0.294], ["Nb", 0.5519, 0.4088, 0.9011], ["Nb", 0.2543, 0.6096, 0.4747], ["Nb", 0.49, 0.4562, 0.6073], ["O", 0.2536, 0.2671, 0.7702], ["O", 0.5425, 0.7664, 0.3648], ["O", 0.1008, 0.7024, 0.8876], ["O", 0.0856, 0.0785, 0.1968], ["O", 0.9274, 0.1857, 0.6048], ["O", 0.4948, 0.8901, 0.7866], ["O", 0.8243, 0.128, 0.7962], ["Nb", 0.824, 0.0611, 0.6465], ["Nb", 0.3935, 0.8245, 0.3962], ["O", 0.0477, 0.3375, 0.47], ["O", 0.0657, 0.3738, 0.6872], ["Nb", 0.7789, 0.2072, 0.9302], ["O", 0.6713, 0.9877, 0.6902], ["Ta", 0.7359, 0.453, 0.3904], ["O", 0.9132, 0.5869, 0.5643], ["O", 0.8754, 0.6411, 0.7948], ["O", 0.1093, 0.6134, 0.4049], ["O", 0.9109, 0.7711, 0.4796], ["O", 0.4232, 0.4788, 0.1855]]}, "run_times": ["r²SCAN and HSE06 on the channel in our DFT code, 2 runs (3 to 12 atoms): 22 to 28 s each on 16 vCPUs (AMD EPYC, Intel Xeon).", "melt and quench of the film with PET-MAD, 16 runs (117 atoms): 843 to 2,628 s each on 4 vCPUs (AMD EPYC, Intel Xeon).", "relaxation of the sheet on the film with PET-MAD and D3, 16 runs (153 atoms): 377 to 620 s each on 4 vCPUs (AMD EPYC).", "r²SCAN+rVV10 relaxation of the stack in our DFT code, 16 runs (153 atoms): 57 to 118 s each on 16 vCPUs (AMD EPYC).", "melt, quench and vibrations of the glass with PET-MAD, on its energy's gradient, 6 runs (105 atoms): 3,371 to 3,501 s each on 4 vCPUs (AMD EPYC).", "r²SCAN relaxation of the glass in our DFT code, 6 runs (105 atoms): 196 to 730 s each on 16 vCPUs (AMD EPYC).", "levels of the glass in our DFT code, once with HSE06 and twice with dielectric-dependent PBE0, 6 runs (105 atoms): 319 to 610 s each on 16 vCPUs (AMD EPYC, Intel Xeon)."]}